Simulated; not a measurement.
{"formula": "MnGa2S4", "space_group": "Pm", "property": "Bader charges", "method": {"name": "r²SCAN, with Bader's analysis of the density", "program": "our DFT code", "known_error": "In our tests on over 100 crystals, our DFT code's and VASP's mean charges of an element differed by 0.01 e in the median, and by about 0.3 e at most, in perchlorates, where our DFT code's match a calculation with all the electrons."}, "notes": ["Sites are numbered by element in the order of the structure's list, and are given only where an element's atoms differ by 0.05 e or more.", "A Bader charge is not an oxidation state: in a salt it's usually smaller, and in an alloy it also counts how the atoms share the space.", "Our own script averages the atoms' charges, and gives any maximum of the density on a bond between two like atoms of a non-metal or metalloid to those atoms.", "The remaining notes are on the crystal's structure and ground state.", "r²SCAN can choose the wrong magnetic order, or give one to a crystal that really has none."], "caution": "The crystal's structure or ground state is in some doubt; see the notes after the results.", "values": {"mean_charges_e": {"Mn": 1.22, "Ga": 1.31, "S": -0.96}, "charges_of_unlike_sites_e": {"S1": -0.96, "S2": -0.95, "S3": -0.84, "S4": -1.08}, "mean_basin_volumes_Å3": {"Mn": 13.8, "Ga": 12.6, "S": 28.5}}, "structure": {"cell": {"a": 6.178, "b": 3.668, "c": 6.749, "beta": 89.73}, "sites": [["Mn", "1a", 0, 0, 0], ["Ga", "1b", 0.0244, 0.5, 0.484], ["Ga", "1b", 0.4738, 0.5, 0.7949], ["S", "1a", 0.3898, 0, 0.9881], ["S", "1a", 0.8683, 0, 0.3342], ["S", "1b", 0.3813, 0.5, 0.4818], ["S", "1b", 0.8624, 0.5, 0.8045]], "relaxed_in": "r²SCAN", "starting_structure": "a calculated one from the Materials Project"}, "ground_state": {"method": "r²SCAN", "program": "our DFT code", "energy_above_hull_meV_per_atom": 50, "magnetic_order": "antiferromagnetic"}, "notes_on_the_results": {"notes": ["The remaining notes are on the crystal's structure and ground state.", "The crystal lies 50 meV per atom above another structure of this formula, one from the Materials Project in space group I-4.", "Without a U, the gap in r²SCAN of a compound with moments on an open d shell can be several times too narrow."]}, "run_times": {"this_property": ["Our DFT code, r²SCAN single point with Bader charges (14 atoms, 128 k-points, spin-polarised): 20 s on 16 vCPUs (Intel Xeon)."]}}